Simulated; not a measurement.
{"formula": "SiC", "crystal": "4H-SiC", "space_group": "P6_3mc", "property": "how much a point defect lowers the lattice thermal conductivity", "of": {"defect": "O on C's site", "site": "2b (0.3333, 0.6667, 0.4381)", "charge": 2, "unpaired_electrons": 0, "guest's_distance_from_that_site_in_r²SCAN_Å": 0.01, "masses_amu": {"O": 16.0, "C": 12.0}, "1e20_per_cm3_as_percent_of_the_atoms": 0.1}, "series": ["Defects on C's site in 4H-SiC, at a charge of +2, as scatterers of heat", "O on C's site in 4H-SiC, at each charge, as a scatterer of heat", "O on C's site in different crystals, at a charge of +2, as a scatterer of heat"], "method": {"programs": "VASP 6.6.1 for the forces, phono3py 4.13 for three-phonon scattering and the Boltzmann equation, FourPhonon 1.3 for four-phonon scattering, and our own scripts for the sum over the three lowest branches, isotope scattering (by Tamura's formula), relaxations, force constants and T-matrix", "steps": ["The defect's spin and starting structure were taken from a separate search of ours in VASP, among several structures. By that search's energies in r²SCAN, set against HSE06's band edges, this is its stable charge for Fermi levels from 0 to 2.16 eV above the valence-band top, in a gap of 3.14 eV.", "It was relaxed in r²SCAN in supercells of 72 and 256 sites, and from r²SCAN's structure in HSE06 and in PBEsol in 72, each at that method's own lattice constants, in a uniform background charge. Since one k-point can distort a defect in the small supercell, r²SCAN relaxed it there with 3 symmetric ones, and the force that one alone then leaves was taken out of the other two methods' relaxations. Its distances and stretching constants are given for the large supercell in r²SCAN, and for the small one in the other two.", "In each of those, force constants were calculated for the guest and its first neighbours, and for any far-moved or spin-bearing atoms and their neighbours, by moves of ±0.02 Å, with symmetry used for equivalent atoms. In r²SCAN's small supercell that was done for the nearest 17 atoms, out to about the second neighbours, and every method takes the outer ones' part from there. HSE06 and PBEsol take the change from the small supercell to the large one from r²SCAN. Further out, to about 8 Å, the change in the force constants comes from the defect's strain and the pure crystal's third-order constants.", "Each phonon's rate of scattering is the T-matrix's, which holds to all orders for one defect in an endless crystal (after Mingo and others, 2010). It's averaged over the defect's orientations, multiplied by the concentration, and added to the phonon's other rates. A rate that is given for a frequency is a weighted mean over the phonons within about 12% of it, each scaled to it as the fourth power (or within about 20% and as the square, for the pure crystal's). So near a sharp resonance it can be far from the rate at that very frequency. Mass and bonds interfere, so their separate parts don't add up to the whole. A resonance here is a frequency at which one scattering channel's phase shift rises through an odd multiple of π/2, where that channel scatters as strongly as it can. It may be sharp or very broad, and is counted only if the shift goes on by at least 0.1π before it falls back. The shifts are found with the crystal's spectrum smoothed over about 0.2% of its highest frequency, so a resonance that needs a sharper feature of that spectrum, such as a flat band's edge, isn't counted. In 200 tests on coarser grids of frequencies and wavevectors, 96% gave the same result within 3%. In the others the lowest resonance moved by up to 60%, or was found on only one grid.", "The pure crystal was relaxed in each method, at 0 K and with no thermal expansion. HSE06's was relaxed in r²SCAN with the hybrid's change in the forces and stress added, as found in a supercell of 72 atoms.", "Its harmonic force constants come from moving each atom by ±0.02 Å, in r²SCAN in a supercell of 256 atoms. HSE06's and PBEsol's are those, plus the method's own difference from r²SCAN in 72 atoms. Each supercell has one k-point, away from Γ, and a cutoff of 420 eV. The dipoles' long-range part has VASP's Born charges in PBEsol, and the electronic permittivity in r²SCAN from our DFT code. It's multiplied by 1.02 in HSE06 and 0.92 in PBEsol, as fitted to their distant force constants.", "Its third- and fourth-order constants were fitted to the forces in small, randomly shaken supercells, in r²SCAN and in PBEsol. HSE06 has no fit of its own. It takes r²SCAN's, with the third order multiplied by 1.03, the ratio of the two methods' cubic forces in one shaken supercell.", "The conductivity is the lattice's alone, with three-phonon, four-phonon and natural isotope scattering, and is a mean over directions unless one is named. Relaxation times were summed over a mesh of 3,703 wavevectors, except in the three lowest branches, which our own script summed over 6,000 distinct ones that crowd towards Γ. There the three- and four-phonon rates are interpolated, with the three-phonon ones near Γ calculated on meshes two and four times as fine. For longer waves than were calculated, both are taken to fall as the square of the frequency. What the full solution of the Boltzmann equation adds to the relaxation times' result was taken from a mesh of 1,125 wavevectors, and the tunnelling between branches was added."], "known_error": "This method missed our pass mark against measurements at 300 K. For 11 impurities that give few free carriers, r²SCAN's added thermal resistivity is typically off by a factor of 1.6, either way, where the mark was 1.5. The worst three are off by 2.5 to 3, and the conductivity itself typically by 22%. Of 21 pairs of their samples that differ clearly, 15 are in the right order. A twelfth impurity gave no result. It's much worse for dopants that give free carriers. For five in Si, 3C-SiC and GaN, the measured added resistivity is typically four times r²SCAN's, and can be far more, probably because the carriers' own scattering is left out. So these values aren't those of a crystal with that many free carriers. The change in the force constants is cut off beyond the nearest atoms, in every method alike. Against r²SCAN's own forces for a frozen sound wave, on ten dopants, that put the bonds' part of the scattering off by about 10% in the middle of the acoustic band, and by a typical factor of 1.5 (2.7 at worst) at the lowest frequencies tested, either way. Against published calculations of 12 defects, r²SCAN's added resistivity is within 40% for nine. For three shallow dopants it's about two to four times smaller than theirs, which we haven't explained."}, "results": {"r²SCAN": {"mean_conductivity_at_300_K_without_free_carriers_W_per_m_K": {"pure": 412, "1e17 per cm³": 411, "1e18 per cm³": 404, "1e19 per cm³": 357, "1e20 per cm³": 229, "1e21 per cm³": 98.4}, "defects_per_cm3_that_lower_it_by": {"a tenth": 6.6e+18, "half": 1.4e+20}, "with_1e20_defects_per_cm3": {"fall_at_300_K_percent": 45, "added_thermal_resistivity_at_300_K_m_K_per_kW": 1.9, "conductivity_at_300_K_with_part_of_the_scattering_W_per_m_K": {"the change of mass alone": 408, "the change of the bonds alone": 221}, "other_conductivities_W_per_m_K": {"across c, at 300 K": {"pure": 438, "with_defects": 238}, "along c, at 300 K": {"pure": 360, "with_defects": 209}, "at 200 K": {"pure": 898, "with_defects": 401}, "at 400 K": {"pure": 260, "with_defects": 163}, "at 600 K": {"pure": 150, "with_defects": 107}, "with boundaries that limit free paths to 20 nm, at 300 K": {"pure": 32.1, "with_defects": 27.3}, "with boundaries that limit free paths to 100 nm, at 300 K": {"pure": 93.8, "with_defects": 62.9}, "with boundaries that limit free paths to 1000 nm, at 300 K": {"pure": 233, "with_defects": 120}}, "below_which_half_of_the_heat_is_carried_by_relaxation_times_at_300_K": {"frequency_THz": {"pure": 5.1}, "free_path_nm": {"pure": 700}}, "mean_scattering_rates_of_phonons_at_300_K_per_ns": {"2 THz": {"by_the_defects": 0.18, "by_their_mass_alone": 0.0014, "by_their_bonds_alone": 0.18, "in_the_pure_crystal": 1.9}, "3 THz": {"by_the_defects": 1.2, "by_their_mass_alone": 0.0073, "by_their_bonds_alone": 1.2, "in_the_pure_crystal": 6.6}, "4 THz": {"by_the_defects": 6.7, "by_their_mass_alone": 0.024, "by_their_bonds_alone": 6.4, "in_the_pure_crystal": 6.6}, "6 THz": {"by_the_defects": 220, "by_their_mass_alone": 0.13, "by_their_bonds_alone": 220, "in_the_pure_crystal": 22}, "8 THz": {"by_the_defects": 45, "by_their_mass_alone": 0.69, "by_their_bonds_alone": 60, "in_the_pure_crystal": 30}, "12 THz": {"by_the_defects": 54, "by_their_mass_alone": 0.82, "by_their_bonds_alone": 92, "in_the_pure_crystal": 100}}}, "lowest_resonance": {"frequency_THz": 5.6}, "the_guest's_neighbours": [{"to": "3 Si", "distance_Å": 2.0, "stretching_constant_eV_per_Å2": -2.3}, {"to": "1 Si", "distance_Å": 2.04, "stretching_constant_eV_per_Å2": -2.8}], "C's_neighbours_in_the_pure_crystal": [{"to": "3 Si", "distance_Å": 1.88, "stretching_constant_eV_per_Å2": 10.3}, {"to": "1 Si", "distance_Å": 1.89, "stretching_constant_eV_per_Å2": 9.6}], "principal_stiffnesses_against_moving_that_atom_alone_eV_per_Å2": {"O": [8.2, 8.5, 8.5], "C in the pure crystal": [25.0, 25.5, 25.5]}}, "HSE06": {"mean_conductivity_at_300_K_without_free_carriers_W_per_m_K": {"pure": 454, "1e17 per cm³": 453, "1e18 per cm³": 444, "1e19 per cm³": 391, "1e20 per cm³": 247, "1e21 per cm³": 107}, "defects_per_cm3_that_lower_it_by": {"a tenth": 6.3e+18, "half": 1.3e+20}, "with_1e20_defects_per_cm3": {"fall_at_300_K_percent": 46, "added_thermal_resistivity_at_300_K_m_K_per_kW": 1.8, "conductivity_at_300_K_with_part_of_the_scattering_W_per_m_K": {"the change of mass alone": 449, "the change of the bonds alone": 241}, "other_conductivities_W_per_m_K": {"across c, at 300 K": {"pure": 482, "with_defects": 257}, "along c, at 300 K": {"pure": 396, "with_defects": 227}, "at 200 K": {"pure": 973, "with_defects": 431}, "at 400 K": {"pure": 287, "with_defects": 176}, "at 600 K": {"pure": 165, "with_defects": 116}, "with boundaries that limit free paths to 20 nm, at 300 K": {"pure": 33.0, "with_defects": 27.7}, "with boundaries that limit free paths to 100 nm, at 300 K": {"pure": 98.2, "with_defects": 64.3}, "with boundaries that limit free paths to 1000 nm, at 300 K": {"pure": 251, "with_defects": 125}}, "below_which_half_of_the_heat_is_carried_by_relaxation_times_at_300_K": {"frequency_THz": {"pure": 5.1}, "free_path_nm": {"pure": 820}}, "mean_scattering_rates_of_phonons_at_300_K_per_ns": {"2 THz": {"by_the_defects": 0.15, "by_their_mass_alone": 0.0014, "by_their_bonds_alone": 0.15, "in_the_pure_crystal": 1.8}, "3 THz": {"by_the_defects": 1.0, "by_their_mass_alone": 0.0073, "by_their_bonds_alone": 1.0, "in_the_pure_crystal": 6.0}, "4 THz": {"by_the_defects": 5.4, "by_their_mass_alone": 0.024, "by_their_bonds_alone": 5.2, "in_the_pure_crystal": 5.9}, "6 THz": {"by_the_defects": 200, "by_their_mass_alone": 0.13, "by_their_bonds_alone": 190, "in_the_pure_crystal": 20}, "8 THz": {"by_the_defects": 51, "by_their_mass_alone": 0.72, "by_their_bonds_alone": 65, "in_the_pure_crystal": 30}, "12 THz": {"by_the_defects": 63, "by_their_mass_alone": 0.85, "by_their_bonds_alone": 94, "in_the_pure_crystal": 91}}}, "lowest_resonance": {"frequency_THz": 5.8}, "the_guest's_neighbours": [{"to": "3 Si", "distance_Å": 1.99, "stretching_constant_eV_per_Å2": -2.1}, {"to": "1 Si", "distance_Å": 2.02, "stretching_constant_eV_per_Å2": -2.6}], "C's_neighbours_in_the_pure_crystal": [{"to": "3 Si", "distance_Å": 1.88, "stretching_constant_eV_per_Å2": 10.8}, {"to": "1 Si", "distance_Å": 1.89, "stretching_constant_eV_per_Å2": 10.1}], "principal_stiffnesses_against_moving_that_atom_alone_eV_per_Å2": {"O": [8.7, 9.0, 9.0], "C in the pure crystal": [25.8, 26.3, 26.3]}}, "PBEsol": {"mean_conductivity_at_300_K_without_free_carriers_W_per_m_K": {"pure": 415, "1e17 per cm³": 414, "1e18 per cm³": 408, "1e19 per cm³": 366, "1e20 per cm³": 236, "1e21 per cm³": 105}, "defects_per_cm3_that_lower_it_by": {"a tenth": 8.2e+18, "half": 1.5e+20}, "with_1e20_defects_per_cm3": {"fall_at_300_K_percent": 43, "added_thermal_resistivity_at_300_K_m_K_per_kW": 1.8, "conductivity_at_300_K_with_part_of_the_scattering_W_per_m_K": {"the change of mass alone": 410, "the change of the bonds alone": 231}, "other_conductivities_W_per_m_K": {"across c, at 300 K": {"pure": 440, "with_defects": 245}, "along c, at 300 K": {"pure": 363, "with_defects": 217}, "at 200 K": {"pure": 888, "with_defects": 415}, "at 400 K": {"pure": 262, "with_defects": 168}, "at 600 K": {"pure": 151, "with_defects": 110}, "with boundaries that limit free paths to 20 nm, at 300 K": {"pure": 31.6, "with_defects": 26.4}, "with boundaries that limit free paths to 100 nm, at 300 K": {"pure": 92.0, "with_defects": 60.3}, "with boundaries that limit free paths to 1000 nm, at 300 K": {"pure": 230, "with_defects": 121}}, "below_which_half_of_the_heat_is_carried_by_relaxation_times_at_300_K": {"frequency_THz": {"pure": 4.9}, "free_path_nm": {"pure": 850}}, "mean_scattering_rates_of_phonons_at_300_K_per_ns": {"2 THz": {"by_the_defects": 0.15, "by_their_mass_alone": 0.0016, "by_their_bonds_alone": 0.15, "in_the_pure_crystal": 2.2}, "3 THz": {"by_the_defects": 0.95, "by_their_mass_alone": 0.0084, "by_their_bonds_alone": 0.94, "in_the_pure_crystal": 6.0}, "4 THz": {"by_the_defects": 4.5, "by_their_mass_alone": 0.028, "by_their_bonds_alone": 4.5, "in_the_pure_crystal": 5.8}, "6 THz": {"by_the_defects": 160, "by_their_mass_alone": 0.16, "by_their_bonds_alone": 150, "in_the_pure_crystal": 23}, "8 THz": {"by_the_defects": 55, "by_their_mass_alone": 0.93, "by_their_bonds_alone": 67, "in_the_pure_crystal": 35}, "12 THz": {"by_the_defects": 55, "by_their_mass_alone": 0.74, "by_their_bonds_alone": 100, "in_the_pure_crystal": 100}}}, "lowest_resonance": {"frequency_THz": 6.1}, "the_guest's_neighbours": [{"to": "3 Si", "distance_Å": 2.0, "stretching_constant_eV_per_Å2": -1.6}, {"to": "1 Si", "distance_Å": 2.02, "stretching_constant_eV_per_Å2": -1.8}], "C's_neighbours_in_the_pure_crystal": [{"to": "3 Si", "distance_Å": 1.88, "stretching_constant_eV_per_Å2": 10.4}, {"to": "1 Si", "distance_Å": 1.9, "stretching_constant_eV_per_Å2": 9.7}], "principal_stiffnesses_against_moving_that_atom_alone_eV_per_Å2": {"O": [8.0, 8.1, 8.1], "C in the pure crystal": [23.9, 24.5, 24.5]}}}, "agreement": "At 300 K, 1e20 of these defects per cm³ lower the mean conductivity by 45% in r²SCAN, 46% in HSE06 and 43% in PBEsol. So the methods agree closely on the added resistivity, whose largest value is 1.06 times the smallest. Beside that of the C that it replaces, the guest's mean stiffness is 67% lower in r²SCAN, 66% lower in HSE06 and 67% lower in PBEsol. In every method the change of the bonds alone scatters more than that of mass. The lowest resonance is at 5.6 THz in r²SCAN, 5.8 THz in HSE06 and 6.1 THz in PBEsol.", "structure": {"host": {"cell_in_Å": {"r²SCAN": {"a": 3.076, "c": 10.071}, "HSE06": {"a": 3.069, "c": 10.048}, "PBEsol": {"a": 3.079, "c": 10.08}}, "sites_in_r²SCAN": [["Si", "2a", 0.0, 0.0, 0.0], ["Si", "2b", 0.3333, 0.6667, 0.25], ["C", "2a", 0.0, 0.0, 0.1874], ["C", "2b", 0.3333, 0.6667, 0.4381]], "starting_structure": "a calculated one from the Alexandria database"}, "the_guest's_place_in_r²SCAN_as_fractions_of_the_cell": [0.334, 0.667, 0.439], "nearby_atoms_in_r²SCAN_in_Å_from_the_guest_with_x_along_a_and_y_in_the_plane_of_a_and_b": [["O", 0.0, 0.0, 0.0], ["Si", 0.0, -1.89, 0.66], ["Si", -1.63, 0.94, 0.66], ["Si", 1.63, 0.94, 0.66], ["Si", 0.0, 0.0, -2.04], ["C", 0.0, -1.76, 2.49], ["C", -1.52, 0.88, 2.49], ["C", 1.52, 0.88, 2.49], ["C", -1.52, 2.65, -0.01], ["C", 1.54, -2.64, -0.01], ["C", 3.06, -0.01, -0.01], ["C", 1.52, 2.65, -0.01], ["C", -3.06, -0.01, -0.01], ["C", -1.54, -2.64, -0.01], ["C", 0.0, -1.77, -2.51], ["C", -1.54, 0.89, -2.51], ["C", 1.53, 0.89, -2.51]]}, "notes": {"on all the methods": ["These values are for this defect alone, spread at random, with no clusters or precipitates. The higher concentrations may be far more than the crystal can dissolve.", "A charged defect comes with free carriers or with other defects that balance its charge, and their own scattering is left out, as is any heat that carriers conduct. For a shallow dopant, the free carriers can scatter more than the dopant does.", "The charge's pull on the ions is included only within the supercell. In 16 tests in r²SCAN, carrying it on to 11 Å by Coulomb's law typically raised the added resistivity by about 10% (from −4 to +21%), so it's probably a little low here, unless other charges screen that pull. The rates at the lowest frequencies typically rose by half, and at most nearly threefold, while some others fell. In 56 more tests it moved the lowest resonance by over 10% in about a tenth, and at most by a factor of two.", "Spin–orbit coupling is left out.", "In r²SCAN, the added resistivity at 1e20 per cm³ changes by 2.2% without the finest mesh of wavevectors, by relaxation times, and by 1.8% if the second neighbours' own force constants come from the strain alone.", "The pure crystal's own force constants and scattering rates were calculated once beforehand, in 392 core-hours, which the runs below leave out.", "VASP prints its BRMIX warning once in a charged cell's first, rough run, since that starts from neutral atoms' density. That one is harmless."]}, "run_times": ["r²SCAN relaxation in VASP, 2 runs (72 to 256 atoms): 325 to 1,600 s each on 32 vCPUs (AMD EPYC).", "r²SCAN relaxation in VASP (72 atoms): 67 s on 16 vCPUs (AMD EPYC).", "r²SCAN force constants in VASP (72 atoms): 844 s on 16 vCPUs (Intel Xeon).", "the change in the force constants, and the supercell's stability, 4 runs: 1 to 2 s each on 4 vCPUs (AMD EPYC).", "r²SCAN force constants in VASP, 3 runs (256 atoms): 1,374 to 1,965 s each on 32 vCPUs (AMD EPYC, Intel Xeon).", "the T-matrix, and the Boltzmann equation in phono3py, 3 runs: 262 to 392 s each on 16 vCPUs (AMD EPYC, Intel Xeon).", "the scattering's phase shifts, for any resonances, 3 runs: 91 to 99 s each on 16 vCPUs (AMD EPYC).", "HSE06 relaxation in VASP (72 atoms): 230 s on 16 vCPUs (AMD EPYC).", "HSE06 force constants in VASP (72 atoms): 1,268 s on 16 vCPUs (Intel Xeon).", "PBEsol relaxation in VASP (72 atoms): 53 s on 16 vCPUs (Intel Xeon).", "PBEsol force constants in VASP (72 atoms): 301 s on 16 vCPUs (AMD EPYC)."]}